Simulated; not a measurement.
{"formula": "CsKCaCl4", "space_group": "I4mm", "property": "effective masses", "method": {"name": "r²SCAN+rVV10 without spin–orbit coupling or phonons, as the bare bands' conductivity masses, averaged over each edge's carriers at 300 K", "program": "The DFT code and BoltzTraP2 26.3.1", "known_error": "We have no test on bands as narrow as its holes', whose masses depend strongly on the functional, and whose real carriers often hop as small polarons, while in our tests the electrons' masses of 12 semiconductors were 8% off HSE06's."}, "notes": ["A carrier's mass is the harmonic mean over directions.", "The distance to the next band is the least at one k-point, among the states within 0.1 eV of the edge.", "Coordinates of k are in the reciprocal axes of the conventional cell.", "The remaining notes are on the crystal's structure and ground state.", "The gap of a halide in r²SCAN+rVV10 is typically 25 to 35% too narrow, by our tests."], "values": {"electron_mass_mₑ": 0.47, "electron_masses_by_direction_mₑ": {"in the ab plane": 0.46, "along c": 0.5}, "electron_density_of_states_mass_mₑ": 0.46, "effective_density_of_conduction_states_at_300_K_per_cm3": 7.9e+18, "conduction_bottom_at": "Γ", "distance_to_the_next_conduction_band_eV": 0.29, "hole_mass_mₑ": 7.0, "hole_masses_by_direction_mₑ": {"in the ab plane": 9.9, "along c": 4.4}, "hole_density_of_states_mass_mₑ": 8.2, "effective_density_of_valence_states_at_300_K_per_cm3": 5.9e+20, "valence_top_at": "zone-boundary point k = (0.5, 0.5, 0)", "distance_to_the_next_valence_band_eV": 0.0}, "structure": {"cell": {"a": 5.294, "c": 16.515}, "sites": [["Cs", "2a", 0, 0, 0], ["K", "2a", 0, 0, 0.2826], ["Ca", "2a", 0, 0, 0.6406], ["Cl", "2a", 0, 0, 0.4753], ["Cl", "2a", 0, 0, 0.8028], ["Cl", "4b", 0, 0.5, 0.1479]], "relaxed_in": "r²SCAN+rVV10", "starting_structure": "a calculated one from the Alexandria database"}, "ground_state": {"method": "r²SCAN+rVV10", "program": "dft", "energy_above_hull_meV_per_atom": 54, "magnetic_order": "none"}, "run_times": {"this_property": ["r²SCAN+rVV10 single point with band energies, 3 runs (7 atoms, 36 k-points): from 13 s (bands at 30 k-points) to 21 s (bands at 87 k-points) on 4 vCPUs (Intel Xeon), summing to 49 s.", "r²SCAN+rVV10 single point with band energies, 3 runs (7 atoms, 36 k-points): from 10 s (bands at 144 k-points) to 21 s (bands at 320 k-points) on 16 vCPUs (Intel Xeon), summing to 41 s.", "BoltzTraP2, band interpolation and Boltzmann transport (7 atoms, 7 bands, 237 irreducible k-points): 16 s on 4 vCPUs (AMD EPYC).", "Together these used 15 vCPU-minutes."]}}